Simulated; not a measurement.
{"formula": "Ni6Zn2B", "space_group": "Fm-3m", "property": "Bader charges", "method": {"name": "r²SCAN, with Bader's analysis of the density", "program": "our DFT code", "known_error": "In our tests on over 100 crystals, our DFT code's and VASP's mean charges of an element differed by 0.01 e in the median, and by about 0.3 e at most, in perchlorates, where our DFT code's match a calculation with all the electrons."}, "notes": ["A Bader charge is not an oxidation state: in a salt it's usually smaller, and in an alloy it also counts how the atoms share the space.", "Our own script averages the atoms' charges, and gives any maximum of the density on a bond between two like atoms of a non-metal or metalloid to those atoms.", "Electrons between the atoms, as in an electride, count as an atom's unless the density has a maximum there."], "caution": "The crystal's structure or ground state is in some doubt; see the notes after the results.", "values": {"mean_charges_e": {"Ni": -0.1, "Zn": 0.39, "B": -0.19}, "mean_basin_volumes_Å3": {"Ni": 11.2, "Zn": 11.1, "B": 6.5}}, "structure": {"cell": {"a": 7.266}, "sites": [["Ni", "24e", 0.2611, 0, 0], ["Zn", "8c", 0.25, 0.25, 0.25], ["B", "4a", 0, 0, 0]], "relaxed_in": "r²SCAN", "starting_structure": "a calculated one from the Alexandria database"}, "ground_state": {"method": "r²SCAN", "program": "our DFT code", "energy_above_hull_meV_per_atom": 34, "magnetic_order": "ferromagnetic", "kind_of_order_is_decided_in_this_method": false}, "notes_on_the_results": {"notes": ["The remaining notes are on the crystal's structure and ground state.", "The magnetic order is undecided, since the lowest states are too close to rank with confidence. DFT often gives a metal weak moments that the real one lacks, so this one's may not be real."]}, "run_times": {"this_property": ["Our DFT code, r²SCAN single point with Bader charges (9 atoms, 1,024 k-points, spin-polarised): 61 s on 4 vCPUs (AMD EPYC)."]}}